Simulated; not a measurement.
{"formula": "GdScO3", "space_group": "Pnma", "property": "relaxed structure and ground state", "method": {"name": "BEEF-vdW", "program": "VASP 6.6.1", "in_general": "The crystal is relaxed with density functional theory in VASP, a plane-wave PAW code, using BEEF-vdW, a nonlocal van der Waals functional that was trained on molecules, solids and surfaces, with spin. DFT starts from a learned potential's guess (PET-MAD or PET-OMat) where that lies near the starting structure, and from the starting structure too where the guess goes far. A few collinear magnetic orders are tried wherever a moment survives, and the relaxation keeps the starting symmetry unless such an order lowers it. All this is at 0 K, for perfectly ordered crystals, without zero-point energy, spin–orbit coupling or a Hubbard U. VASP gives the energies, forces and stresses, and our own optimiser moves the atoms and the cell, with the stress corrected for the finite cutoff."}, "caution": "Some of these results are doubtful; see the notes after them.", "values": {"volume_Å3_per_atom": 12.91, "density_g_per_cm3": 6.44, "formation_energy_eV_per_atom": -3.546, "band_gap_eV": 3.03, "least_direct_gap_eV": 3.05, "magnetic_order": "antiferromagnetic", "net_spin_moment_μB_per_formula_unit": 0.0, "largest_atomic_spin_moment_μB": 6.82}, "structure": {"cell": {"a": 5.798, "b": 8.043, "c": 5.538}, "sites": [["Gd", "4c", 0.0583, 0.25, 0.4827], ["Sc", "4a", 0, 0, 0], ["O", "4c", 0.4491, 0.25, 0.6218], ["O", "8d", 0.1957, 0.5639, 0.6936]], "relaxed_in": "BEEF-vdW", "starting_structure": "a measured one from the Crystallography Open Database", "before_relaxation": {"space_group": "Pnma", "cell": {"a": 5.742, "b": 7.926, "c": 5.482}, "sites": [["Gd", "4c", 0.0594, 0.25, 0.4839], ["Sc", "4a", 0, 0, 0], ["O", "4c", 0.4494, 0.25, 0.6201], ["O", "8d", 0.1956, 0.5623, 0.6927]]}}, "measured": ["Measured at an unlisted temperature: a = 5.742 Å, b = 7.926 Å and c = 5.482 Å (Zhurnal Neorganicheskoi Khimii 32, 2087, 1987; COD 1539552). The relaxed volume is 3.5% larger. In the measured cell, the relaxed fractional coordinates put every atom within 0.02 Å of its measured place."], "notes_on_the_results": {"notes": ["Relaxed GdScO₃: space group Pnma, 20 atoms in the primitive cell, 12.91 Å³ per atom, 6.44 g/cm³", "Neighbours: Gd has 8 O at 2.28 to 2.89 Å [1 more O at 3.41 Å]. Sc has 6 O (2 at 2.10, 2 at 2.13 and 2 at 2.14 Å) [ScO₆ octahedron]. O1 has 2 Sc at 2.14 Å and 2 Gd at 2.28 and 2.39 Å. O2 has 2 Sc at 2.10 and 2.13 Å and 3 Gd (1 at 2.32, 1 at 2.61 and 1 at 2.89 Å). The shortest Gd–Sc distance is 3.26 Å and Gd–Gd 3.88 Å.", "Formation energy: −3.546 eV per atom, from hcp Gd (space group P6_3/mmc, antiferromagnetic in BEEF-vdW, unlike the real metal), hcp Sc (space group P6_3/mmc, ferromagnetic in BEEF-vdW, unlike the real metal) and O₂ molecules.", "Magnetism: antiferromagnetic, with no net moment. Spins are opposed in all of the Gd–Gd pairs at 3.88 Å and in all at 4.08 Å. The spins form alternating (110) layers, 2.4 Å apart. The pairs that O bridges at over 140° are Gd–O–Gd at 5.36 Å (154°), all parallel. The moments within atomic spheres, whose radii are about 0.4 of each atom's shortest bond and so grow with it, are Gd ±6.82 μB.", "This is the lowest state found from 14 collinear starts. On the structure relaxed from parallel spins, rougher runs with fewer k-points give the states these energies in meV per Gd, by the share of Gd–Gd pairs that are opposed: half at 3.88 Å, half at 4.08 Å, half at 4.14 Å and half at 5.36 Å, −2.5; this order (all at 3.88 Å, all at 4.08 Å, all at 4.14 Å and none at 5.36 Å), −2.0; all at 3.88 Å, half at 4.08 Å, all at 4.14 Å and half at 5.36 Å, −2.0; all at 3.88 Å, half at 4.08 Å, none at 4.14 Å and half at 5.36 Å, −1.4; all at 3.88 Å, none at 4.08 Å, all at 4.14 Å and all at 5.36 Å, −1.4; parallel, 0. With the full k-points, and relaxed only where that promised a gain, this state lies 2.0 meV per Gd below parallel spins. This order promised next to none, so its structure is the one to which the parallel start relaxed. The order that is lowest in the list has no final run to set against this one, so the pattern of the opposed spins is in doubt. The list leaves out further states, from −1.2 up.", "Band gap (BEEF-vdW): 3.03 eV, indirect, from Γ to the zone-boundary point k = (0.5, 0.5, 0.5). The least direct gap is 3.05 eV, at Γ. Here k is in the reciprocal axes of the conventional cell."], "on_the_method": {"caveats": ["This order promised next to none, so its structure is the one to which the parallel start relaxed. The order that is lowest in the list has no final run to set against this one, so the pattern of the opposed spins is in doubt."]}}, "run_times": {"this_calculation": ["VASP, BEEF-vdW single point, 20 runs (spin-polarised): from 98 s (20 atoms, 24 k-points, light settings) to 29 min (40 atoms, 12 k-points, light settings) on 32 vCPUs, summing to 2.4 h.", "The learned potential PET-OMat, finite-difference Hessian to precondition DFT's relaxation (20 atoms): 8 s on 4 vCPUs (Intel Xeon).", "VASP, BEEF-vdW relaxation (20 atoms, 24 k-points, spin-polarised, 3 steps): 6.7 min on 32 vCPUs (Intel Xeon).", "VASP, BEEF-vdW single point with band energies (20 atoms, 90 k-points, bands at 88 k-points, spin-polarised): 13 min on 32 vCPUs (Intel Xeon).", "Together these used 89 vCPU-hours."]}}